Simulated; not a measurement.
{"formula": "Sr2P2TeO9", "space_group": "P-1", "property": "refractive index and optical absorption", "method": {"name": "r²SCAN by independent particles, moved to HSE06's gap, without excitons, local fields, phonons or spin–orbit coupling", "program": "dft", "known_error": "In our tests on 54 crystals with direct gaps over 1.2 eV, it missed the refractive index measured below the gap by 3% on average, while Abbe numbers were about a quarter too high, and absorption near the edge was often only half the measured."}, "notes": ["If p, d or f levels of Te form a band edge, spin–orbit coupling mixes them, which can brighten a weak or forbidden transition, though not one that parity forbids, and can shrink the spread between polarisations.", "Coordinates of k are in the reciprocal axes of the conventional cell.", "The remaining notes are on the crystal's structure and ground state.", "The gap in r²SCAN is typically 20 to 30% too narrow, by our tests."], "values": {"refractive_index_at_long_wavelengths": 1.76, "electronic_permittivity": 3.09, "refractive_index_at_589_nm": 1.78, "refractive_index_at_589_nm_by_polarisation": {"at 22° from a": 1.73, "at 53° from b": 1.8, "at 36° from c": 1.82}, "birefringence_at_long_wavelengths": 0.081, "birefringence_at_589_nm": 0.091, "abbe_number": 46, "onset_of_direct_absorption_at_1_per_μm_eV": 5.28, "onset_above_band_gap_eV": 0.19, "onset_of_direct_absorption_at_10_per_μm_eV": 6.05, "direct_absorption_at_589_nm_per_μm": 0, "efficiency_of_an_ideal_solar_cell_0.5_μm_thick_by_direct_absorption_percent": 0.0}, "structure": {"cell": {"a": 6.703, "b": 7.269, "c": 8.617, "alpha": 77.71, "beta": 78.83, "gamma": 72.8}, "sites": [["Sr", "2i", 0.1, 0.3766, 0.2433], ["Sr", "2i", 0.3723, 0.8016, 0.4228], ["P", "2i", 0.1327, 0.1309, 0.6383], ["P", "2i", 0.3757, 0.518, 0.8161], ["Te", "2i", 0.344, 0.8959, 0.9576], ["O", "2i", 0.0554, 0.6906, 0.356], ["O", "2i", 0.0667, 0.9406, 0.6711], ["O", "2i", 0.1871, 0.54, 0.9447], ["O", "2i", 0.2816, 0.149, 0.4785], ["O", "2i", 0.2793, 0.1216, 0.7678], ["O", "2i", 0.3243, 0.5267, 0.6496], ["O", "2i", 0.3692, 0.0807, 0.1028], ["O", "2i", 0.4502, 0.6754, 0.15], ["O", "2i", 0.4842, 0.686, 0.8078]], "relaxed_in": "r²SCAN", "starting_structure": "a guess, made by putting other elements into another crystal's structure, and relaxing or resizing it with learned potentials"}, "ground_state": {"method": "r²SCAN", "program": "dft", "energy_above_hull_meV_per_atom": 0, "magnetic_order": "none"}, "notes_on_the_results": {"notes": ["Every transition is moved up by 0.99 eV, which makes the least direct gap 5.12 eV, as in HSE06. The band gap in HSE06 is 5.10 eV, and without phonons nothing is absorbed between the two.", "The transition across r²SCAN's least direct gap, at the zone-boundary point k = (0.5, 0.5, 0.5), is weak: its Kane energy 2|p|²/m is 0.18 eV, as a mean over polarisations. The first transition at that point whose mean Kane energy is 1 eV or more lies 1.74 eV higher.", "Some polarisation reaches 1 per μm at 5.13 eV, and at 5.58 eV all of them do, a spread of 0.45 eV. The first polarisation lies at 22° from b and the last at 51° from b, 64° apart.", "Up to 12 eV, the mean ε₂, smoothed, has peaks of 2.7 at 7.4 eV and 3.4 at 11.5 eV.", "The onsets share the error of HSE06's gap. In our tests on crystals other than halides to which it gave 4 to 6 eV, HSE06 missed 14 measured band gaps by 0.4 eV on average, nearly always too narrow, and 28 edges of absorption by as much, either way."]}, "run_times": {"this_property": ["HSE06 single point with band energies (28 atoms, 18 k-points, bands at 6 k-points): 35 s on 16 vCPUs (AMD EPYC).", "r²SCAN single point with independent-particle optics, 2 runs (28 atoms, 48 k-points): 23 s (1 k-point for the optics, 69 empty bands) and 5.8 min (104 empty bands) on 16 vCPUs (AMD EPYC).", "Together these used 1.8 vCPU-hours."]}}